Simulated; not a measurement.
{"material": "rutile TiO₂ with 1 Sc for Ti and 1 F for O in 16 formula units, in the lowest arrangement found, stress-free", "wanted": "its energy against competing phases", "series": ["rutile TiO₂ with 1 M for Ti and 1 F for O in 16 formula units, in the lowest arrangement found, stress-free: M changes", "rutile TiO₂ with 1 Sc for Ti in 16 formula units, made neutral, in the lowest arrangement found, stress-free: what makes it neutral changes", "rutile TiO₂ with n times 1 Sc for Ti and 1 F for O, in the lowest arrangement found, stress-free: the share changes"], "method": "Plane-wave PAW DFT in VASP 6.6.1 (a patched build, r10), at 0 K and without spin, in a neutral periodic cell, Ti₁₅ScO₃₁F. It has a cutoff of 600 eV, mostly the GW potentials, a correction for Pulay stress, and 8 k-points, moved a quarter of a step off Γ. The learned potential PET-MAD relaxed all 8 distinct arrangements of the added and missing atoms. It then searched for distortions from 178 shaken starts, and PBEsol relaxed its lowest 6 minima and went on from the lowest. The arrangements had two searches, of which the second and longer favoured symmetric ones, and replaced the first only if PBEsol put it 3 meV per formula unit lower. Each functional relaxed the atoms and the lattice itself, and went on downhill wherever a vibration at Γ was unstable, alone or with a strain, whose stiffness was taken from the learned potential. So only distortions with this cell's period were tried. Each other phase has its own search and relaxations, in a cell and on a k-mesh of its own. The α-PbO₂-type cell had no test of its vibrations in DFT. HSE06's energies are for the r²SCAN+rVV10 structures, as PBEsol's on a fine k-mesh plus the hybrid's change from it on a coarse one.", "definitions": "A formula unit is that of the undoped host, TiO₂, with its share of any added or missing atoms. Energies have no zero-point or thermal part, and no surfaces. A cell's framework is the bonds of the cations on Ti's sites, up to 1.3 times each one's mean length. The cell counts as its phase while it keeps most of the ideal framework's bonds, gains few others, and keeps roughly its shape, so it may be tilted, distorted, or rebuilt around a dopant. Coordinations are Hoppe's effective ones.", "known_errors": ["Against measurements, where the first method is judged by marks that were set beforehand.", "The enthalpy from undoped rutile to anatase, brookite and α-PbO₂-type TiO₂, in r²SCAN+rVV10, PBEsol, the LDA and HSE06: 3 changes are off by 169%, 287%, 240% and 305% of their mean size (mark 50%); the sign is right in 0, 0, 0 and 0 of 3 (mark 100%). That misses.", "Every method here puts undoped anatase, brookite and α-PbO₂-type TiO₂ below rutile, though all three are measured to lie above it.", "In four cases, finer k-meshes moved these energies by up to 1.5 meV per formula unit (6% of that difference), and HSE06's by up to 4 meV (1% of that one).", "A doped cell is one arrangement, and not an average over them. So the arrangement, and the cell's shape, can decide the sign of a change, and of a trend with the share.", "The learned potential slightly favours polar forms. Of the first 135 cells that were searched again from another seed, two ended lower, by 1 and 4 meV per formula unit. "], "the anatase phase's energy over the rutile one's, in meV per formula unit": {"r²SCAN+rVV10": 10.5, "PBEsol": -49.1, "LDA": -20.3, "HSE06": -78.2, "methods_agree_on_the_sign": "no"}, "the α-PbO₂-type phase's energy over the rutile one's, in meV per formula unit": {"r²SCAN+rVV10": -21.6, "PBEsol": -17.2, "LDA": -24.6, "HSE06": -2.6, "methods_agree_on_the_sign": "yes"}, "changes": {"from": "rutile TiO₂, stress-free", "the anatase phase's energy over the rutile one's, in meV per formula unit": {"r²SCAN+rVV10": 14.8, "PBEsol": 13.7, "LDA": 14.3, "HSE06": 13.1, "methods_agree_on_the_sign": "yes"}, "the α-PbO₂-type phase's energy over the rutile one's, in meV per formula unit": {"r²SCAN+rVV10": 5.0, "PBEsol": 5.2, "LDA": 3.9, "HSE06": 3.6, "methods_agree_on_the_sign": "yes"}}, "each_phase_in_r²SCAN+rVV10": {"rutile": {"space_group": "Cm", "a_b_c_A": [4.601, 4.601, 2.967], "volume_per_formula_unit_A3": 31.39, "mean_bond_A_and_coordination": {"Ti": [1.952, 5.9], "Sc": [2.054, 6.0]}, "framework's_bonds": {"ideal": 96, "lost": 0, "new": 0}, "largest_shift_from_an_ideal_site_A": 0.2, "HSE06_gap_eV": 3.47}, "anatase": {"space_group": "Pmm2", "a_b_c_A": [3.789, 3.789, 9.596], "volume_per_formula_unit_A3": 34.44, "mean_bond_A_and_coordination": {"Ti": [1.942, 5.9], "Sc": [2.07, 5.9]}, "framework's_bonds": {"ideal": 96, "lost": 0, "new": 0}, "largest_shift_from_an_ideal_site_A": 0.27, "HSE06_gap_eV": 3.73}, "α-PbO₂-type": {"space_group": "P1", "a_b_c_A": [4.552, 5.512, 4.911], "volume_per_formula_unit_A3": 30.8, "mean_bond_A_and_coordination": {"Ti": [1.939, 5.5], "Sc": [2.058, 5.9]}, "framework's_bonds": {"ideal": 96, "lost": 0, "new": 0}, "largest_shift_from_an_ideal_site_A": 0.19, "HSE06_gap_eV": 4.32}}, "run_times": ["a search with the learned potential PET-MAD, 3 runs (48 atoms): 174 to 329 s each on 16 vCPUs (AMD EPYC).", "a search with the learned potential PET-MAD, 3 runs (48 atoms): 156 to 405 s each on 32 vCPUs (AMD EPYC, Intel Xeon).", "PBEsol relaxation in VASP, 19 runs (48 atoms): 166 to 1,379 s each on 32 vCPUs (AMD EPYC, Intel Xeon).", "PBEsol forces on displaced atoms in VASP, 18 runs (48 atoms): 1,525 to 3,071 s each on 32 vCPUs (AMD EPYC).", "r²SCAN+rVV10 relaxation in VASP, 5 runs (48 atoms): 445 to 1,541 s each on 32 vCPUs (Intel Xeon).", "PBEsol permittivity and Born charges by perturbation theory in VASP, 3 runs (48 atoms): 2,494 to 4,284 s each on 32 vCPUs (AMD EPYC, Intel Xeon).", "r²SCAN+rVV10 forces on displaced atoms in VASP, 12 runs (48 atoms): 744 to 2,099 s each on 32 vCPUs (AMD EPYC, Intel Xeon).", "r²SCAN+rVV10 relaxation under constant forces in VASP, 7 runs (48 atoms): 1,534 to 2,923 s each on 32 vCPUs (AMD EPYC, Intel Xeon).", "r²SCAN+rVV10 levels on a fine mesh in VASP (48 atoms): 1,885 s on 32 vCPUs (AMD EPYC).", "PBEsol relaxation under constant forces in VASP, 4 runs (48 atoms): 405 to 1,270 s each on 32 vCPUs (AMD EPYC, Intel Xeon).", "PBEsol levels on a fine mesh in VASP, 4 runs (48 atoms): 793 to 1,051 s each on 32 vCPUs (AMD EPYC).", "LDA relaxation in VASP, 4 runs (48 atoms): 187 to 1,260 s each on 32 vCPUs (AMD EPYC, Intel Xeon).", "LDA forces on displaced atoms in VASP, 5 runs (48 atoms): 354 to 2,298 s each on 32 vCPUs (AMD EPYC).", "LDA permittivity and Born charges by perturbation theory in VASP (48 atoms): 3,515 s on 32 vCPUs (AMD EPYC).", "LDA relaxation under constant forces in VASP, 2 runs (48 atoms): 705 to 1,055 s each on 32 vCPUs (AMD EPYC, Intel Xeon).", "LDA levels on a fine mesh in VASP (48 atoms): 867 s on 32 vCPUs (AMD EPYC).", "HSE06 single point in VASP, 3 runs (48 atoms): 1,233 to 1,864 s each on 32 vCPUs (AMD EPYC, Intel Xeon).", "dielectric-dependent hybrid single point in VASP (48 atoms): 1,411 s on 32 vCPUs (Intel Xeon)."]}